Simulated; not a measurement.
{"formula": "As2Te3", "space_group": "C2/m", "property": "the elastic constants, and the bulk, shear and Young's moduli", "method": {"name": "small strains, starting from the crystal as relaxed in RPBE", "program": "our DFT code", "run_in": "RPBE", "as_run": ["Our DFT code strained the relaxed crystal, in RPBE."], "by_quantity": ["elastic constant C₁₁, elastic constant C₁₂, elastic constant C₁₃, elastic constant C₃₃, elastic constant C₄₄, elastic constant C₆₆: RPBE; from a calculation that gave no moduli"], "in_general": "The cell is strained slightly along each independent direction, its atoms are relaxed, and the elastic constants are read from the stresses, in the ground state's own method and magnetic order. The moduli are Hill's means for a dense polycrystal at 0 K. They say how a perfect crystal gives at first, and nothing of when it yields or breaks. Our DFT code, VASP or ABINIT gives the forces and stresses, and our own scripts fit the constants to them. Outside our DFT code they also relax the atoms, and they correct VASP's stress for its cutoff."}, "notes": ["Our DFT code strained the relaxed crystal, in RPBE."], "caution": "Some of these results are doubtful; see the notes after them.", "values": {"bulk_modulus_in_GPa": null, "shear_modulus_in_GPa": null, "Young's_modulus_in_GPa": null}, "structure": {"cell": {"a": 19.837, "b": 4.086, "c": 10.54, "beta": 94.83}, "sites": [["As", "4i", 0.1575, 0, 0.4276], ["As", "4i", 0.2815, 0, 0.861], ["Te", "4i", 0.1596, 0, 0.976], ["Te", "4i", 0.2755, 0, 0.3271], ["Te", "4i", 0.4064, 0, 0.7117]], "relaxed_in": "RPBE", "starting_structure": "a measured one from the Crystallography Open Database"}, "notes_on_the_results": {"notes": ["Elastic constants in GPa (atoms relaxed under strains of about 1%, x along a and y in the plane of a and b): C₁₁ = 1.0, C₁₂ = 0.4, C₁₃ = 0.7, C₂₂ = 50.2, C₂₃ = 7.5, C₃₃ = 13.6, C₄₄ = 14.1, C₅₅ = 0.4, C₆₆ = 0.1, C₁₅ = 0.1, C₂₅ = −0.5, C₃₅ = −1.2, C₄₆ = −1.2.", "No moduli are given, since a strain in the proportions ε₄ = 0.1, ε₆ = 1 costs too little to tell whether the crystal is mechanically stable."], "on_the_method": {"caveats": ["Its layers, chains or molecules are all but unbound in this functional, so its volume probably depends on where the relaxation stopped."]}}, "run_times": {"this_calculation": ["Our DFT code, RPBE relaxation in a fixed cell for the elastic constants, 9 runs (10 atoms, 144 k-points): from 10 s (3 steps) to 78 s (7 steps) on 16 vCPUs, summing to 7.2 min.", "Our DFT code, RPBE single point for the elastic constants (10 atoms, 144 k-points): 12 s on 4 vCPUs (AMD EPYC).", "Together these used 1.9 vCPU-hours."]}}